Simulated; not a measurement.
{"material": "amorphous SiO₂/largely crystalline HfO₂ with an oxide layer of 50% Al and 50% Ca", "family": "dipole layers between amorphous silica and largely crystalline hafnia", "design": {"dopant": "Ca", "codopant": "Al", "share": 50}, "added_cations_1e14_per_cm2": {"Al": 3.63, "Ca": 3.63}, "method": "Learned potentials made this structure. NEP89 quenched the two films, and PET-MAD relaxed them, and then, with every mass set to 25 u, melted the middle of the stack at 5000 K, held it at 3200 K for 4.5 ps, cooled it to 1400 K in 9 ps and then to 100 K, and relaxed it. r²SCAN at 500 eV (PAW, Γ point, dipole correction) then relaxed it for up to 12 steps, towards 0.12 eV/Å. Atoms tagged 0 stayed where the potentials put them, and those tagged 2 moved as one body. The undoped stacks' and crystalline oxides' values were calculated beforehand in the DFT code, with the same PAW files. A threshold shift is the vacuum step of a blank, which is the same stack with a layer of HfO₂, less this stack's.", "check_against_measurements": "This method missed its check: for six elements, differences between mean shifts were 0.32 V off, where 0.25 was allowed and predicting no change gives 0.44. That supports a large change's direction, and not its size. The other quantities are unchecked. Measured with Al alone, in other stacks: +40 mV for each 10¹⁴/cm² (Suarez-Segovia et al., IEEE Electron Device Letters), and +0.12 V for 0.56 nm of its oxide (Zheng et al., IEEE Transactions on Electron Devices, 2022). No measured shift was compared for Ca.", "limits": "There is no silicon channel, gate metal or fixed charge, and the layer was put at the interface by hand. The potentials have no explicit long-range electrostatics. PET-MAD's energies favour large dipoles more than r²SCAN's do, so it probably exaggerates differences between layers. The slab's free faces can set its gap. The melt's height is fixed by an assumed volume for each oxide, which the added thickness mostly repeats.", "note": "This is one small glass. Its step scatters from glass to glass by 0.6 to 1.2 V, depending on the layer, so only the mean of many is a prediction. A state's shares are as the DFT code divides it among the atoms, and another division would give other shares.", "zero_of_the_shifts": "The blank only adds HfO₂ to HfO₂, which should shift nothing, yet its vacuum step lies 0.26 ± 0.05 V from that of the stack with no layer, for an unknown cause. So the zero of these shifts is unsure by about that much, and those from the blank were mostly more negative than the measured ones.", "threshold_shift_of_all_cells_V": {"mean": -0.407, "standard_error": 0.08, "cells": 128, "mean_from_the_stack_with_no_layer": -0.143}, "r2SCAN": {"vacuum_step_hafnia_less_silica_eV": -1.314, "slab_gap_eV": 4.288, "highest_filled_state_shares": {"Si": 0.0, "O": 0.94, "Hf": 0.06, "Ca": 0.0, "Al": 0.0}, "lowest_empty_state_shares": {"Si": 0.0, "O": 0.43, "Hf": 0.56, "Ca": 0.01, "Al": 0.0}, "threshold_shift_V": -0.213, "largest_force_left_eV_per_angstrom": 0.472, "dopants": {"Al": {"effective_coordination_number": 4.11, "oxygen_bond_angstrom": 1.782, "share_of_its_oxygens_on_Si": 0.35, "share_of_its_oxygens_on_Hf": 0.59}, "Ca": {"effective_coordination_number": 4.95, "oxygen_bond_angstrom": 2.391, "share_of_its_oxygens_on_Si": 0.3, "share_of_its_oxygens_on_Hf": 0.65}}, "Si_O_Si_bridges": 44, "oxygens_on_one_Si": 8, "O_O_bonds": 0}, "structure_from_the_learned_potentials": {"cell_angstrom": [10.5, 10.5, 29.0], "elements": "Si Si O O Si O Si O Si Si O O O O O O Si O O Si O O Si O O O O O Si O O O O Si O O Si Si O O Si O Si Si O O Si Si O O O O O O Si O O O O O O O Si O O Si O Si Si O O Si O O O Hf Hf O Hf Hf O Hf Hf O O O O O O Hf O O O O O O O O O Hf Hf O O O Hf Hf O O O Hf O O O O Hf O Hf O O Hf Hf O Hf Hf Hf Hf O O O O O Hf O Hf O O O O O Hf O O O Hf O O O Ca Al Ca O O O Al O O O Al Al Ca Ca O", "tags": "101011110001111000100001101100000001100111100011101010011100011000010001112212221112122122111221222121121112122221211122121121211122221121211122111111111111111111", "positions_angstrom": [[9.87, 4.821, 11.064], [3.743, 7.962, 6.377], [9.722, 6.238, 10.242], [6.683, 7.696, 8.272], [9.35, 8.772, 12.348], [1.274, 7.815, 9.704], [2.741, 1.884, 14.004], [2.692, 5.59, 9.406], [7.82, 4.75, 7.43], [2.595, 2.684, 7.706], [5.491, 1.182, 6.543], [9.793, 10.197, 12.984], [1.496, 5.352, 14.574], [6.857, 1.784, 12.914], [4.863, 1.213, 11.074], [7.615, 5.301, 8.948], [2.109, 6.927, 8.686], [10.08, 1.79, 8.543], [6.478, 7.049, 10.643], [6.416, 6.373, 9.156], [4.412, 10.348, 8.505], [3.906, 3.559, 8.025], [4.159, 0.345, 6.969], [5.209, 8.692, 12.381], [4.379, 5.25, 15.611], [9.396, 4.462, 7.266], [3.081, 5.436, 12.464], [4.958, 3.436, 12.836], [6.806, 7.455, 6.66], [1.114, 6.364, 7.554], [6.284, 1.548, 9.04], [2.072, 2.208, 9.142], [2.573, 7.153, 5.525], [4.028, 4.717, 9.146], [5.128, 5.672, 8.493], [10.497, 3.684, 10.111], [10.145, 7.727, 9.713], [6.64, 1.864, 7.474], [7.368, 5.939, 6.404], [0.476, 5.037, 12.217], [0.156, 1.066, 12.74], [7.746, 9.796, 16.403], [5.265, 1.875, 12.521], [9.496, 8.738, 6.732], [3.752, 9.564, 6.077], [1.523, 3.654, 7.033], [4.55, 4.825, 12.149], [0.548, 2.2, 9.781], [4.644, 4.373, 10.588], [0.493, 5.216, 5.337], [6.468, 7.54, 14.671], [6.892, 3.44, 7.197], [1.501, 0.875, 13.678], [9.544, 8.254, 8.293], [1.056, 6.641, 5.962], [9.723, 8.837, 10.78], [6.268, 9.678, 10.174], [0.514, 1.285, 11.133], [3.296, 7.754, 7.941], [2.926, 1.389, 6.816], [8.011, 1.134, 7.077], [9.706, 2.251, 13.241], [1.756, 4.732, 13.105], [10.473, 7.84, 5.78], [5.292, 7.533, 6.044], [9.605, 1.288, 7.049], [10.063, 10.273, 6.667], [5.369, 0.434, 9.727], [0.107, 3.94, 6.329], [7.954, 8.522, 6.19], [10.096, 2.412, 5.94], [6.376, 8.557, 11.3], [5.814, 2.44, 19.937], [8.293, 5.633, 20.003], [1.771, 3.935, 21.846], [8.491, 0.434, 23.228], [6.473, 2.15, 18.012], [4.49, 7.44, 21.653], [3.244, 0.436, 23.238], [5.905, 2.186, 22.127], [3.583, 7.786, 14.367], [9.57, 0.276, 19.619], [1.354, 5.717, 18.262], [9.742, 3.938, 21.642], [10.285, 4.422, 17.68], [9.741, 0.437, 21.646], [4.54, 2.189, 23.604], [2.998, 8.856, 19.56], [4.49, 0.44, 21.65], [0.658, 5.686, 22.128], [3.072, 5.717, 19.39], [5.381, 0.406, 17.986], [7.52, 1.96, 16.207], [9.739, 7.437, 21.643], [1.77, 7.438, 21.848], [4.168, 1.188, 13.536], [9.788, 2.189, 23.602], [7.348, 9.187, 23.652], [7.348, 5.682, 23.657], [8.908, 3.468, 16.292], [5.905, 9.186, 22.13], [2.396, 4.317, 17.252], [5.516, 5.642, 19.994], [2.098, 2.186, 23.663], [9.077, 7.356, 19.535], [6.819, 9.183, 18.196], [5.236, 7.848, 17.777], [2.099, 9.187, 23.662], [0.088, 7.361, 18.226], [3.243, 7.436, 23.239], [7.02, 0.436, 21.836], [4.49, 3.944, 21.652], [1.77, 0.436, 21.849], [2.519, 0.181, 17.93], [0.658, 2.186, 22.131], [10.41, 2.178, 19.772], [2.838, 6.476, 15.476], [4.993, 3.528, 17.602], [9.79, 9.182, 23.602], [8.494, 7.433, 23.229], [9.368, 4.096, 19.545], [7.347, 2.184, 23.651], [3.943, 0.283, 19.397], [4.426, 7.349, 19.536], [0.657, 9.185, 22.131], [1.424, 9.028, 18.241], [7.02, 3.936, 21.837], [0.42, 5.451, 20.015], [5.54, 5.923, 12.765], [8.034, 0.88, 18.475], [7.017, 7.434, 21.844], [3.243, 3.936, 23.238], [9.789, 5.684, 23.599], [8.493, 3.934, 23.227], [3.173, 2.23, 19.5], [10.051, 1.895, 16.318], [4.54, 5.687, 23.614], [7.906, 3.683, 18.08], [2.097, 5.687, 23.658], [4.259, 3.941, 19.575], [7.673, 8.836, 12.277], [5.558, 9.173, 19.986], [4.542, 9.189, 23.608], [5.903, 5.684, 22.135], [8.486, 4.358, 11.828], [10.295, 10.295, 17.743], [7.778, 7.417, 17.982], [7.897, 6.184, 13.312], [3.773, 3.762, 16.333], [6.322, 6.332, 16.591], [0.431, 9.278, 20.026], [2.211, 3.178, 13.152], [9.659, 7.499, 13.206], [8.855, 0.615, 16.796], [8.156, 4.185, 14.56], [2.271, 7.344, 17.181], [3.03, 2.375, 15.533], [5.081, 7.429, 13.588], [8.189, 3.069, 13.101], [1.44, 2.131, 17.679], [6.917, 9.777, 14.344], [8.23, 9.194, 19.76]]}, "structure_after_r2SCAN": {"cell_angstrom": [10.5, 10.5, 29.0], "elements": "Si Si O O Si O Si O Si Si O O O O O O Si O O Si O O Si O O O O O Si O O O O Si O O Si Si O O Si O Si Si O O Si Si O O O O O O Si O O O O O O O Si O O Si O Si Si O O Si O O O Hf Hf O Hf Hf O Hf Hf O O O O O O Hf O O O O O O O O O Hf Hf O O O Hf Hf O O O Hf O O O O Hf O Hf O O Hf Hf O Hf Hf Hf Hf O O O O O Hf O Hf O O O O O Hf O O O Hf O O O Ca Al Ca O O O Al O O O Al Al Ca Ca O", "tags": "101011110001111000100001101100000001100111100011101010011100011000010001112212221112122122111221222121121112122221211122121121211122221121211122111111111111111111", "positions_angstrom": [[9.877, 4.761, 11.141], [3.743, 7.962, 6.377], [9.8, 6.134, 10.247], [6.683, 7.696, 8.272], [9.132, 8.637, 12.369], [1.236, 7.815, 9.695], [2.595, 1.594, 13.889], [2.708, 5.608, 9.417], [7.82, 4.75, 7.43], [2.595, 2.684, 7.706], [5.491, 1.182, 6.543], [9.7, 10.035, 12.914], [1.54, 5.177, 14.763], [6.738, 1.676, 12.687], [4.671, 1.199, 10.988], [7.615, 5.301, 8.948], [2.109, 6.927, 8.686], [10.08, 1.79, 8.543], [6.417, 7.028, 10.65], [6.416, 6.373, 9.156], [4.412, 10.348, 8.505], [3.906, 3.559, 8.025], [4.159, 0.345, 6.969], [5.035, 8.487, 12.446], [3.978, 4.63, 15.656], [9.396, 4.462, 7.266], [2.947, 5.273, 12.466], [4.763, 3.275, 12.853], [6.806, 7.455, 6.66], [1.114, 6.364, 7.554], [6.284, 1.548, 9.04], [2.072, 2.208, 9.142], [2.573, 7.153, 5.525], [4.028, 4.717, 9.146], [5.128, 5.672, 8.493], [10.552, 3.625, 10.213], [10.104, 7.659, 9.718], [6.64, 1.864, 7.474], [7.368, 5.939, 6.404], [0.363, 4.915, 12.419], [0.029, 0.879, 12.594], [7.101, 9.119, 16.443], [5.133, 1.762, 12.447], [9.496, 8.738, 6.732], [3.752, 9.564, 6.077], [1.523, 3.654, 7.033], [4.398, 4.646, 12.126], [0.553, 2.16, 9.777], [4.575, 4.241, 10.568], [0.493, 5.216, 5.337], [6.152, 7.099, 14.761], [6.892, 3.44, 7.197], [1.415, 0.614, 13.422], [9.544, 8.254, 8.293], [1.056, 6.641, 5.962], [9.467, 8.659, 10.784], [6.148, 9.665, 10.291], [0.438, 1.118, 11.013], [3.296, 7.754, 7.941], [2.926, 1.389, 6.816], [8.011, 1.134, 7.077], [9.599, 2.094, 13.083], [1.685, 4.596, 13.263], [10.473, 7.84, 5.78], [5.292, 7.533, 6.044], [9.605, 1.288, 7.049], [10.063, 10.273, 6.667], [5.338, 0.433, 9.719], [0.107, 3.94, 6.329], [7.954, 8.522, 6.19], [10.096, 2.412, 5.94], [6.24, 8.495, 11.374], [5.002, 1.54, 19.75], [7.55, 4.845, 19.767], [0.899, 3.094, 21.648], [7.619, -0.407, 23.03], [5.761, 1.406, 17.859], [3.617, 6.599, 21.454], [2.372, -0.404, 23.039], [5.033, 1.345, 21.929], [3.426, 7.548, 14.446], [8.834, -0.474, 19.453], [0.599, 4.925, 18.092], [8.87, 3.098, 21.443], [9.66, 3.529, 17.471], [8.868, -0.404, 21.447], [3.668, 1.349, 23.406], [2.211, 8.145, 19.516], [3.618, -0.401, 21.451], [-0.214, 4.846, 21.929], [2.161, 4.991, 19.43], [4.75, -0.39, 17.786], [6.816, 1.185, 15.956], [8.867, 6.597, 21.444], [0.898, 6.598, 21.649], [4.103, 0.98, 13.486], [8.916, 1.348, 23.403], [6.476, 8.346, 23.453], [6.476, 4.841, 23.458], [8.25, 2.683, 16.08], [5.033, 8.346, 21.931], [1.941, 3.436, 17.531], [4.653, 4.844, 19.782], [1.225, 1.346, 23.465], [8.333, 6.608, 19.345], [5.98, 8.275, 17.928], [4.355, 6.873, 17.388], [1.226, 8.346, 23.464], [-0.692, 6.562, 17.982], [2.37, 6.596, 23.041], [6.148, -0.405, 21.638], [3.618, 3.103, 21.454], [0.898, -0.404, 21.651], [1.864, -0.675, 17.714], [-0.215, 1.345, 21.933], [9.776, 1.385, 19.698], [2.921, 6.308, 15.788], [4.395, 2.848, 17.549], [8.917, 8.342, 23.404], [7.622, 6.592, 23.03], [8.585, 3.293, 19.326], [6.475, 1.343, 23.452], [3.248, -0.5, 19.211], [3.545, 6.515, 19.351], [-0.216, 8.345, 21.932], [0.689, 8.252, 18.154], [6.148, 3.096, 21.639], [-0.407, 4.647, 19.79], [5.428, 5.731, 12.672], [7.547, 0.546, 18.351], [6.145, 6.594, 21.646], [2.37, 3.095, 23.04], [8.917, 4.843, 23.4], [7.621, 3.093, 23.028], [2.405, 1.355, 19.347], [9.4, 1.112, 16.074], [3.668, 4.846, 23.415], [7.137, 3.099, 17.733], [1.225, 4.846, 23.46], [3.338, 3.159, 19.333], [7.466, 8.812, 12.415], [4.769, 8.269, 19.72], [3.67, 8.348, 23.41], [5.031, 4.843, 21.937], [8.432, 4.288, 11.789], [9.646, 9.599, 17.62], [6.982, 6.566, 17.843], [7.734, 5.991, 13.406], [3.202, 3.215, 16.312], [5.996, 5.308, 16.413], [-0.445, 8.375, 19.852], [2.108, 3.015, 13.246], [9.424, 7.332, 13.178], [8.234, -0.078, 16.714], [7.789, 3.788, 14.469], [1.656, 6.61, 17.302], [2.665, 1.796, 15.492], [4.861, 7.135, 13.574], [8.074, 2.893, 12.891], [0.752, 1.287, 17.56], [6.195, 9.572, 14.437], [7.428, 8.503, 19.387]]}, "run_times": ["melt and quench of 2 cells with the learned potential PET-MAD, 64 runs (162 atoms): 1,917 to 4,628 s each on 4 vCPUs (AMD EPYC, Intel Xeon).", "r²SCAN relaxation, 128 runs (162 atoms): 103 to 1,247 s each on 16 vCPUs (AMD EPYC, Intel Xeon).", "HSE06 single point, 4 runs (162 atoms): 404 to 486 s each on 16 vCPUs (AMD EPYC)."]}